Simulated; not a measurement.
{"material": "CrSi on AlN(000-1)", "family": "contacts to nitride semiconductors", "design": {"semiconductor": "AlN", "face": "(000-1)", "contact": "CrSi"}, "name": "CrSi on AlN(000-1)", "semiconductor": "AlN", "semiconductor_face": "(000-1)", "contact": "CrSi", "contact_structure": "FeSi type", "contact_space_group": "P2_13", "spin": "collinear, started from parallel moments", "terminating_element": null, "segregated_element": null, "method": "Periodic cells of alternating semiconductor and contact, each with two interfaces and its own orientation of the contact, which takes the strain. The learned potential PET-MAD chose each cell's endings and arrangement. Our DFT code then relaxed all but the semiconductor's middle in r²SCAN (PAW, 480 eV). That build's own runs of the bulk crystals set its energies and levels against tables of the crystals' lattices, energies of formation and HSE06 band edges. Those tables and the comparison with measurements were made beforehand, with older builds of our DFT code. A barrier joins r²SCAN's Fermi level to the bulk's HSE06 band edges through the electrostatic potential in that middle, with spin–orbit coupling in the valence edge. It is the named face's, and the interface energy is the mean of that face's and the opposite one's. The interface energy is against the bulk semiconductor and the strained contact, whose strain energy is r²SCAN's, at the chemical potentials given, which are in the middle of any range that is left free, and against the pure element for any added atoms. What any stress in that crystal adds to their difference is taken out. The comparison with measurements doesn't test that strain energy. The interface energy with no reservoir has each cell at the potentials that favour it least, of those that the two crystals allow. A relaxation has settled once its forces are under 0.12 eV/Å and the next step promises under 0.03 eV, or once they are under 0.35 eV/Å and two steps have gained under 0.03 eV.", "check_against_measurements": {"summary": "This method failed its comparison with measurements on such contacts. Against published electron barriers of 13 contacts on GaN and AlN, it was 1.16 eV off (root mean square), though studies of n-type and p-type layers differ by more than that among themselves. Within one study, the difference between two contacts was 1.00 eV off, which is worse than the 0.42 eV of predicting none. AlGaN₂, BN, most compounds and interface energies are unchecked. That comparison came before the search was made to favour stoichiometric faces, and a rerun of most of its cases was still worse than predicting none. The calculated gaps of GaN and AlN are 3.15 and 5.61 eV, against a measured 3.43 (Liu et al., MRS Proceedings) and 6.02 (Physical Review B 82, 075208, 2010). So these values are this method's, and aren't known to be a real contact's.", "properties": {}}, "notes": ["with one cell, the barrier is that of the arrangement found, and another search could give a different one", "on this polar face the barrier is rough, as the potential's slope in the semiconductor's middle is followed in a straight line to the face", "every interface is clean and at 0 K; the search lets the outer 3 to 4 Å of each crystal mix, which for a reactive metal can take up most or all of the contact, as that may be only 11 Å thick", "the search is short and can miss the lowest arrangement, and the barriers have no image lowering or band bending", "the k-mesh is shifted to leave out the zone's centre, so states at a band's very edge aren't sampled; a negative barrier means that the Fermi level lies in the band, and its size is rough", "VASP supplied the band edges' small steps from the k-mesh to the true extrema, and the spin–orbit shift", "in choosing the cells, any more or less N than a stoichiometric face has was priced at whichever end of the semiconductor's range of chemical potentials favours it least", "the search could add or remove outer atoms, so the element that meets the contact needn't be the one that usually ends this face"], "electron_barrier_eV": null, "hole_barrier_eV": null, "hse06_band_gap_eV": 5.61, "interface_energy_J_per_m2": 2.53, "interface_energy_with_no_reservoir_J_per_m2": 2.74, "values_are": "means over the cells", "cells_without_a_result": 0, "barrier_standard_error_eV": null, "barrier_standard_error_is": null, "chemical_potentials_against_the_elements_eV": {"Al": -1.63, "N": -1.63, "Cr": -0.29, "Si": -0.29}, "cells": [{"contact_face": "(111)", "contact_strains_percent": [-4.4, -4.4], "area_angstrom2": 33.4, "formula": "Al36Cr20N36Si23", "electron_barrier_eV": null, "hole_barrier_eV": null, "interface_energy_J_per_m2": 2.53, "rough_electron_barrier_at_the_opposite_face_eV": null, "k_mesh": [6, 6, 1], "largest_force_eV_per_angstrom": 0.15, "relaxation_settled": true, "thickest_mixed_layer_angstrom": 0.0, "contact_atoms": 43, "contact_atoms_over_3.6_angstrom_from_the_semiconductors": 32, "structure_from_the_learned_potential": {"lattice_angstrom": [[6.212, -0.0, 0.0], [3.106, 5.38, 0.0], [-2.311, -1.492, 37.827]], "species": ["Si", "Si", "Si", "Cr", "Cr", "Cr", "Si", "Si", "Si", "Cr", "Si", "Al", "Al", "Al", "Al", "N", "N", "N", "N", "Al", "Al", "Al", "Al", "N", "N", "N", "N", "Al", "Al", "Al", "Al", "N", "N", "N", "N", "Al", "Al", "Al", "Al", "N", "N", "N", "N", "Al", "Al", "Al", "Al", "N", "N", "N", "N", "Al", "Al", "Al", "Al", "N", "N", "N", "N", "Al", "Al", "Al", "Al", "N", "N", "N", "N", "Al", "Al", "Al", "Al", "N", "N", "N", "N", "Al", "Al", "Al", "Al", "N", "N", "N", "N", "Si", "Si", "Si", "Cr", "Cr", "Cr", "Si", "Cr", "Si", "Si", "Si", "Cr", "Cr", "Cr", "Si", "Cr", "Si", "Si", "Si", "Cr", "Cr", "Cr", "Si", "Cr", "Si", "Si", "Si", "Cr", "Cr", "Cr", "Si", "Cr"], "cartesian_positions_angstrom": [[2.892, 1.04, -15.099], [5.459, 2.151, -15.089], [3.242, 3.768, -14.892], [4.748, 0.081, -14.179], [5.455, 4.234, -14.082], [7.647, 2.653, -13.996], [0.68, 0.377, -13.187], [3.049, 1.132, -12.702], [5.284, 2.276, -12.7], [3.116, 3.595, -12.352], [7.085, 4.339, -12.3], [6.209, 0.028, -10.348], [7.737, 2.715, -10.261], [4.711, 2.646, -10.213], [3.109, 0.008, -10.15], [3.132, 3.584, -9.776], [1.528, 0.92, -9.701], [4.684, 0.877, -9.633], [6.201, 3.576, -9.594], [3.114, 3.589, -7.761], [1.541, 0.904, -7.749], [4.668, 0.891, -7.722], [6.209, 3.583, -7.696], [1.568, 2.694, -7.187], [3.114, 5.369, -7.183], [3.098, 0.009, -7.183], [4.649, 2.687, -7.175], [0.004, -0.004, -5.26], [7.772, 2.69, -5.26], [6.209, 5.384, -5.261], [4.654, 2.689, -5.255], [4.661, 0.894, -4.694], [6.213, 3.586, -4.7], [1.552, 0.898, -4.69], [3.106, 3.586, -4.685], [4.659, 0.897, -2.781], [6.212, 3.586, -2.781], [1.553, 0.897, -2.781], [3.106, 3.586, -2.781], [0.0, 0.0, -2.193], [7.765, 2.69, -2.193], [6.212, 5.38, -2.193], [4.659, 2.69, -2.193], [0.0, 0.0, -0.294], [7.765, 2.69, -0.294], [6.212, 5.38, -0.294], [4.659, 2.69, -0.294], [4.659, 0.897, 0.294], [6.212, 3.586, 0.294], [1.553, 0.897, 0.294], [3.106, 3.586, 0.294], [4.659, 0.897, 2.193], [6.212, 3.586, 2.193], [1.553, 0.897, 2.193], [3.106, 3.586, 2.193], [0.0, 0.0, 2.781], [7.765, 2.69, 2.781], [6.212, 5.38, 2.781], [4.659, 2.69, 2.781], [0.001, 0.004, 4.675], [7.769, 2.688, 4.675], [6.21, 5.378, 4.674], [4.66, 2.69, 4.67], [4.654, 0.898, 5.28], [6.212, 3.58, 5.28], [1.553, 0.896, 5.286], [3.11, 3.589, 5.28], [4.643, 0.895, 7.163], [6.221, 3.574, 7.164], [3.111, 3.601, 7.164], [1.553, 0.897, 7.178], [6.193, 0.015, 7.776], [6.209, 5.356, 7.777], [1.575, 2.698, 7.776], [4.659, 2.69, 7.806], [6.216, 0.082, 9.657], [6.141, 5.34, 9.659], [1.624, 2.646, 9.658], [4.66, 2.69, 9.679], [1.554, 0.895, 10.215], [3.146, 3.672, 10.287], [6.268, 3.508, 10.288], [4.566, 0.888, 10.289], [3.242, 4.041, 12.063], [6.537, 3.247, 12.062], [4.203, 0.792, 12.064], [5.348, 5.049, 13.019], [2.276, 2.113, 13.023], [6.357, 0.917, 13.02], [4.664, 2.694, 13.558], [7.767, 4.486, 13.826], [3.094, 0.651, 14.903], [7.206, 2.357, 14.905], [3.678, 5.065, 14.902], [5.303, 1.371, 15.597], [3.2, 2.79, 15.594], [5.479, 3.911, 15.601], [7.77, 4.482, 16.318], [1.549, 0.896, 16.859], [6.169, 2.47, 17.531], [4.088, 4.113, 17.532], [3.711, 1.485, 17.523], [2.207, 3.12, 18.263], [6.275, 4.596, 18.266], [5.488, 0.342, 18.278], [1.561, 0.896, 19.155], [4.646, 2.681, 19.53], [3.072, 4.264, 20.16], [4.06, 0.523, 20.206], [6.821, 3.218, 20.14], [5.333, 4.831, 20.936], [6.232, 0.971, 20.983], [2.385, 2.189, 21.034], [4.687, 2.623, 21.879], [7.752, 4.382, 22.111]]}, "structure_relaxed_in_r2scan": {"lattice_angstrom": [[6.212, 0.0, 0.0], [3.106, 5.38, 0.0], [-2.097, -1.62, 38.222]], "species": ["Si", "Si", "Si", "Cr", "Cr", "Cr", "Si", "Si", "Si", "Cr", "Si", "Al", "Al", "Al", "Al", "N", "N", "N", "N", "Al", "Al", "Al", "Al", "N", "N", "N", "N", "Al", "Al", "Al", "Al", "N", "N", "N", "N", "Al", "Al", "Al", "Al", "N", "N", "N", "N", "Al", "Al", "Al", "Al", "N", "N", "N", "N", "Al", "Al", "Al", "Al", "N", "N", "N", "N", "Al", "Al", "Al", "Al", "N", "N", "N", "N", "Al", "Al", "Al", "Al", "N", "N", "N", "N", "Al", "Al", "Al", "Al", "N", "N", "N", "N", "Si", "Si", "Si", "Cr", "Cr", "Cr", "Si", "Cr", "Si", "Si", "Si", "Cr", "Cr", "Cr", "Si", "Cr", "Si", "Si", "Si", "Cr", "Cr", "Cr", "Si", "Cr", "Si", "Si", "Si", "Cr", "Cr", "Cr", "Si", "Cr"], "cartesian_positions_angstrom": [[2.708, 1.154, -15.361], [5.216, 2.29, -15.345], [3.023, 3.874, -15.091], [4.567, 0.201, -14.339], [5.228, 4.386, -14.287], [7.364, 2.702, -14.233], [0.455, 0.517, -13.178], [2.861, 1.233, -12.911], [5.146, 2.437, -12.828], [3.003, 3.706, -12.556], [6.905, 4.404, -12.45], [6.215, 0.003, -10.352], [7.771, 2.736, -10.283], [4.694, 2.662, -10.255], [3.12, -0.008, -10.23], [3.138, 3.586, -9.68], [1.547, 0.918, -9.71], [4.678, 0.882, -9.656], [6.208, 3.569, -9.602], [3.117, 3.586, -7.762], [1.55, 0.901, -7.784], [4.667, 0.891, -7.76], [6.21, 3.579, -7.728], [1.563, 2.688, -7.172], [3.114, 5.377, -7.175], [3.103, 0.004, -7.176], [4.656, 2.681, -7.158], [0.004, -0.001, -5.272], [7.77, 2.687, -5.27], [6.21, 5.383, -5.272], [4.657, 2.686, -5.264], [4.662, 0.892, -4.681], [6.214, 3.585, -4.686], [1.553, 0.897, -4.679], [3.107, 3.587, -4.678], [4.659, 0.897, -2.781], [6.212, 3.586, -2.781], [1.553, 0.897, -2.781], [3.106, 3.586, -2.781], [0.0, 0.0, -2.193], [7.765, 2.69, -2.193], [6.212, 5.38, -2.193], [4.659, 2.69, -2.193], [0.0, 0.0, -0.294], [7.765, 2.69, -0.294], [6.212, 5.38, -0.294], [4.659, 2.69, -0.294], [4.659, 0.897, 0.294], [6.212, 3.586, 0.294], [1.553, 0.897, 0.294], [3.106, 3.586, 0.294], [4.659, 0.897, 2.193], [6.212, 3.586, 2.193], [1.553, 0.897, 2.193], [3.106, 3.586, 2.193], [0.0, 0.0, 2.781], [7.765, 2.69, 2.781], [6.212, 5.38, 2.781], [4.659, 2.69, 2.781], [0.003, 0.006, 4.687], [7.768, 2.683, 4.687], [6.204, 5.379, 4.687], [4.658, 2.69, 4.67], [4.653, 0.902, 5.26], [6.209, 3.578, 5.261], [1.552, 0.897, 5.296], [3.113, 3.588, 5.261], [4.642, 0.893, 7.154], [6.222, 3.574, 7.155], [3.11, 3.602, 7.155], [1.552, 0.896, 7.228], [6.173, 0.003, 7.742], [6.227, 5.345, 7.741], [1.574, 2.72, 7.741], [4.658, 2.69, 7.794], [6.207, 0.069, 9.644], [6.152, 5.342, 9.643], [1.614, 2.657, 9.643], [4.658, 2.69, 9.694], [1.552, 0.896, 10.004], [3.138, 3.664, 10.296], [6.262, 3.519, 10.294], [4.573, 0.886, 10.295], [3.277, 4.069, 12.086], [6.541, 3.198, 12.085], [4.151, 0.805, 12.086], [5.346, 5.025, 13.044], [2.29, 2.119, 13.04], [6.334, 0.927, 13.037], [4.657, 2.69, 13.58], [7.761, 4.484, 13.859], [3.083, 0.658, 14.956], [7.205, 2.345, 14.95], [3.681, 5.074, 14.95], [5.288, 1.369, 15.647], [3.19, 2.814, 15.651], [5.484, 3.896, 15.652], [7.763, 4.485, 16.428], [1.545, 0.9, 16.908], [6.162, 2.463, 17.61], [4.095, 4.118, 17.608], [3.701, 1.487, 17.598], [2.22, 3.122, 18.37], [6.258, 4.583, 18.368], [5.489, 0.362, 18.385], [1.558, 0.9, 19.267], [4.63, 2.682, 19.652], [3.053, 4.282, 20.272], [4.053, 0.515, 20.304], [6.829, 3.221, 20.229], [5.325, 4.825, 21.072], [6.226, 1.001, 21.141], [2.388, 2.184, 21.163], [4.674, 2.632, 22.055], [7.735, 4.36, 22.27]]}}], "notes_on_the_results": {"why_null": "Values of electron_barrier_eV, hole_barrier_eV, barrier_standard_error_eV, barrier_standard_error_is and rough_electron_barrier_at_the_opposite_face_eV that aren't known to be sound are left out.", "notes": ["in the cell the relaxation counts as settled only because its last two steps gained under 0.03 eV, so its energy could fall further", "the search could add or remove atoms at the chemical potentials given, as if from a reservoir, and the interface energy includes what that gained; had the two crystals been their only source, with pure elements left over, the same cells would give 2.74 J/m², or less if those elements reacted in turn", "the learned potential has no spin; in r²SCAN the moments were started parallel, and some may have turned over; no other start was tried, though another order may lie lower, and the real crystal may be antiferromagnetic or nonmagnetic"]}, "run_times": ["structure search with the learned potential PET-MAD (115 atoms): 536 s on 16 vCPUs (AMD EPYC).", "r²SCAN relaxation in our DFT code (115 atoms): 5,695 s on 16 vCPUs (Intel Xeon).", "r²SCAN relaxation of a contact's cell in our DFT code (115 atoms): 411 s on 32 vCPUs (AMD EPYC).", "r²SCAN single point of a contact's cell in our DFT code (115 atoms): 202 s on 60 vCPUs (Intel Xeon).", "r²SCAN single point of the bulk semiconductor in our DFT code (4 atoms): 5 s on 16 vCPUs (Intel Xeon).", "r²SCAN single points of the bulk references in our DFT code, 3 runs (1 to 8 atoms): 4 to 31 s each on 8 vCPUs (AMD EPYC, Intel Xeon).", "r²SCAN single points of the bulk references in our DFT code, 3 runs (1 to 2 atoms): 4 to 7 s each on 16 vCPUs (AMD EPYC).", "r²SCAN relaxation of the bulk contact, strained and unstrained, in our DFT code (8 atoms): 392 s on 4 vCPUs (Intel Xeon)."]}